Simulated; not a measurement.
{"formula": "Mg2Pd3Cu", "space_group": "P-3m1", "property": "relaxed structure and formation energy", "method": {"name": "r²SCAN", "program": "dft", "known_error": "On alloys and other crystals with few anions or none in our tests, it missed measured formation enthalpies by 0.05 eV per atom and volumes by 1.5% on average. Its competing phases and elements may have used any of our builds. Put on one zero, their energies agreed within 0.13 meV per atom in nine of ten, but about one magnetic run in fifty ended in another state."}, "notes": ["A learned potential took the relaxation's first steps, and DFT finished it. No distortion of lower symmetry was looked for, except any that an order of spins or orbitals brings, so the crystal may be unstable against one.", "The hull is built from a list of measured and predicted phases of these elements, in the same method. Most of those were relaxed by a learned potential and then loosely by DFT, which in a few left the potential's cell as it was.", "In our tests the cohesive energies of 22 transition metals missed by 0.4 eV per atom on average, and a compound carries its elements' errors in proportion.", "The states at the Fermi level are averaged over about 0.1 eV.", "A label such as Pd1 counts that element's sites, in the structure's order.", "The formation energy is relative to hcp Mg, fcc Pd (ferromagnetic in r²SCAN, unlike the real metal; the moments lower that metal by about 10 meV per Pd atom) and fcc Cu.", "Our list of phases has no other structure of this formula, so none was compared."], "caution": "Some of these results are doubtful; see the notes after them.", "structure": {"cell": {"a": 4.359, "c": 5.333}, "sites": [["Mg", "2d", "1/3", "2/3", 0.1768], ["Pd", "1a", 0, 0, 0], ["Pd", "2d", "1/3", "2/3", 0.6664], ["Cu", "1b", 0, 0, 0.5]], "relaxed_in": "r²SCAN", "before_relaxation": {"source": "a calculated one from the Alexandria database", "space_group": "P-3m1", "cell": {"a": 4.413, "c": 5.389}, "sites": [["Mg", "2d", "1/3", "2/3", 0.1772], ["Pd", "1a", 0, 0, 0], ["Pd", "2d", "1/3", "2/3", 0.6673], ["Cu", "1b", 0, 0, 0.5]]}}, "values": {"formation_energy_eV_per_atom": -0.56, "energy_above_hull_meV_per_atom": 0, "cohesive_energy_eV_per_atom": 3.83, "band_gap_eV": 0.0, "states_at_fermi_level_per_eV_per_atom": 0.29, "unenhanced_sommerfeld_coefficient_mJ_per_K2_per_mol_of_atoms": 0.69, "density_g_per_cm3": 8.16, "volume_Å3_per_atom": 14.63, "magnetic_order": "none", "dimensions_of_bonding": 3, "is_polar": false, "nearest_neighbours_Å": {"Mg–Pd": 2.61, "Pd–Cu": 2.67}, "neighbours": {"Mg": "8 Pd at 2.61 to 2.72 Å, 3 Cu at 3.05 Å and 3 Mg at 3.14 Å", "Pd1": "2 Cu at 2.67 Å, 6 Mg at 2.69 Å and 6 Pd at 3.08 Å", "Pd2": "5 Mg (1 at 2.61, 3 at 2.65 and 1 at 2.72 Å), 3 Cu at 2.67 Å and 6 Pd at 3.08 Å", "Cu": "8 Pd at 2.67 Å and 6 Mg at 3.05 Å"}, "lowest_mixture_of_other_formulas": [{"formula": "MgPd2Cu", "space_group": "Fm-3m", "share_of_atoms": 0.667, "formation_energy_eV_per_atom": -0.477, "structure_is_by_analogy": true}, {"formula": "MgPd", "space_group": "Pm-3m", "share_of_atoms": 0.333, "formation_energy_eV_per_atom": -0.717, "structure_is_from": "the Materials Project"}], "energy_above_that_mixture_meV_per_atom": -3}, "notes_on_the_results": {"notes": ["In a separate calculation of its elastic constants at 0 K, a strain lowered the structure's energy, so it came out mechanically unstable. These values are for it undistorted.", "The relaxed crystal is itself among the listed phases, one from Alexandria.", "No lower state came from starting with parallel spins."]}, "run_times": {"relaxation_and_ground_state": ["The learned potential PET-MAD, first guess at the structure, which DFT may not use (6 atoms): 17 s on 4 vCPUs (AMD EPYC).", "r²SCAN single point, 5 runs (6 atoms): from 7 s (448 k-points, light settings) to 13 s (1,152 k-points) on 4 vCPUs (AMD EPYC), summing to 50 s.", "r²SCAN relaxation (6 atoms, 525 k-points, 5 steps): 13 s on 4 vCPUs (AMD EPYC).", "r²SCAN relaxation (6 atoms, 1,152 k-points, 4 steps): 7 s on 16 vCPUs (Intel Xeon).", "r²SCAN single point with band energies (6 atoms, 486 k-points, bands at 250 k-points): 17 s on 4 vCPUs (AMD EPYC).", "Together these used 8.3 vCPU-minutes."]}}